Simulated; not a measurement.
{"formula": "Pd4AgB", "space_group": "Immm", "property": "orbital make-up of the electronic states", "method": {"name": "r²SCAN, with Löwdin's projections of the states", "program": "our DFT code", "known_error": "In our tests on 61 crystals, our DFT code and VASP agreed within 0.05 eV on a centre and 1 point on a share nine times in ten, but another choice of orbitals often changes a share by 10 to 60% of itself, and typically moves a centre by 0.1 eV, or by 0.3 for an early metal's d and 0.7 for a metal's p."}, "notes": ["Our DFT code projects the states on free atoms' orbitals, made orthogonal by Löwdin's method, and our own script averages over energy, so counts and shares are approximate.", "A shell's centre is the mean energy of the middle 80% of its filled states, over all its element's atoms, and its marks are the means around their 10% and 90% points. Its count includes its share of the bonds, so a formally empty shell has one too.", "Energies are from the Fermi level, and states are counted down to −12 eV, or −17 for B 2p. A shell may have gaps between its marks, so its centre is a mean and needn't be a level. Weight in a distant band can pull a mark far out, and the centre too.", "Densities of states are of both spins, and are converged to about 5%, except beside narrow peaks and in dips. Those at the Fermi level are averaged over about 0.1 eV, so beside a steep edge they take in its tail.", "The rest of the states lies in shells that aren't named, such as most elements' outer s, or in no orbital, as between the atoms. Most metals' empty p shells aren't projected on, so their neighbours' counts and shares take in part of that weight."], "values": {"filled_shells": {"Pd 4d": {"electrons_per_atom": 9.3, "centre_eV": -2.81, "lower_mark_eV": -5.3, "upper_mark_eV": -0.9}, "Ag 4d": {"electrons_per_atom": 9.8, "centre_eV": -4.24, "lower_mark_eV": -5.2, "upper_mark_eV": -2.0}, "B 2p": {"electrons_per_atom": 2.3, "centre_eV": -5.46, "lower_mark_eV": -8.3, "upper_mark_eV": -1.8}}, "states_at_the_fermi_level_per_eV_per_atom": 0.29, "mean_states_per_eV_per_atom_in_ranges_from_the_fermi_level": {"−1.5 to 0 eV": 1.1, "−0.3 to 0 eV": 0.34, "0 to 0.3 eV": 0.28, "0 to 1.5 eV": 0.33}, "shares_at_the_fermi_level_percent": {"Pd 4d": 55, "B 2p": 13, "Ag 4d": 5, "the rest": 28}, "states_at_the_fermi_level_per_eV_per_atom_of_its_element": {"Pd 4d": 0.24, "Ag 4d": 0.081, "B 2p": 0.22}}, "structure": {"cell": {"a": 4.842, "b": 5.559, "c": 12.624}, "sites": [["Pd", "4g", 0, 0.2567, 0], ["Pd", "4i", 0, 0, 0.1904], ["Pd", "8l", 0, 0.2486, 0.386], ["Ag", "4j", 0.5, 0, 0.3065], ["B", "4e", 0.3124, 0, 0]], "relaxed_in": "r²SCAN", "starting_structure": "a calculated one from the Alexandria database"}, "ground_state": {"method": "r²SCAN", "program": "our DFT code", "energy_above_hull_meV_per_atom": 79, "magnetic_order": "none"}, "notes_on_the_results": {"notes": ["Within 1.5 eV of the Fermi level the density of states, per eV and atom and averaged over about 0.1 eV, is highest (1.88) at −1.25 eV. Within 1.5 eV of the Fermi level it is lowest (0.26) at the upper end of that range."]}, "run_times": {"this_property": ["Our DFT code, r²SCAN single point with density of states (12 atoms, 8×8×8 k-mesh, 15×15×15 k-mesh for the density of states): 57 s on 16 vCPUs (Intel Xeon)."]}}